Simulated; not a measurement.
{"formula": "CuAuSe4", "space_group": "P2_1/m", "property": "point defect", "of": {"defect": "As on Se's site", "site": ["Se", "2e", 0.5676, 0.25, 0.632]}, "method": {"name": "HSE06 supercell at one k-point, with the atoms held where r²SCAN left them after a search in PBEsol, and corrected for its size", "program": "VASP 6.6.1, with our DFT code for the band gap and the permittivities, our DFT code for the step to the valence-band top, and pydefect 0.10.1 for the correction", "known_error": "Only two deep acceptors' levels were checked, which were 0.06 and 0.13 eV deeper than measured. Any check of this hybrid's levels against measurement, here or in the notes, used r²SCAN's step from the supercell's highest filled level to the valence-band top. None was repeated with the hybrid's own step, which is used here. That step is calculated in our DFT code, and is taken to be the same in VASP."}, "notes": ["Only the nearest neighbours are listed, so longer bonds may be left out.", "The remaining notes are on the crystal's structure and ground state.", "r²SCAN puts Cu's and Ag's filled d levels too high, so such a compound's gap is typically 0.6 to 1.1 eV too narrow, and can close."], "caution": "Some of these results are doubtful; see the notes after them.", "values": {"host_band_gap_eV": 0.48, "stable_charges": [0, -1], "transition_levels": [{"charges": "0/-1", "above_valence_band_eV": null, "below_conduction_band_eV": null}]}, "structure": {"cell": {"a": 4.488, "b": 7.453, "c": 8.124, "beta": 93.62}, "sites": [["Cu", "2e", 0.4605, 0.25, 0.3385], ["Au", "2a", 0, 0, 0], ["Se", "2e", 0.5676, 0.25, 0.632], ["Se", "2e", 0.6541, 0.25, 0.0675], ["Se", "4f", 0.1038, 0.4995, 0.3054]], "relaxed_in": "r²SCAN", "starting_structure": "a measured one from the Crystallography Open Database"}, "ground_state": {"method": "r²SCAN", "program": "our DFT code", "energy_above_hull_meV_per_atom": 0, "magnetic_order": "none"}, "notes_on_the_results": {"notes": ["Charges from +1 to −1 were calculated, in a supercell of 48 atoms whose images lie 11.0 Å apart. There, at one mean-value k-point, away from Γ, VASP relaxed eleven defect structures with PBEsol, and then, with r²SCAN, the best at each charge that the defect held. A relaxation stops, often at its first step in the second functional, once it is predicted to gain under 4 meV more in the first or 8 meV in the second, and that gain is counted. One that runs out of steps may have up to 50 meV left. The size correction (after Kumagai and Oba) uses a static permittivity of 12 to 22 by axis. Of three sites it is on the one that is lowest at a charge of −1, by 0.06 and 0.22 eV in PBEsol. Its other charges were started only there, and on another site its levels may differ.", "VASP then ran HSE06 on three of the defect's structures and on the perfect cell, with the atoms held. Those are the states that were stable in r²SCAN or might become so, and the hybrid hasn't tested any other charge. The valence-band top is the perfect cell's highest level, moved by HSE06's own step from its k-point to the true top, and the gap of 0.5 eV is HSE06's by our DFT code. These values leave out spin–orbit coupling, which widens the ground state's gap by 0.02 eV. The step from the perfect cell's highest filled level to the valence-band top is 0.30 eV, by two HSE06 runs in our DFT code on r²SCAN's structures: the perfect supercell at its one k-point, and the crystal's own cell on a k-mesh. Having only one k-point shifts that level, usually downwards through the exact exchange, and counting the step from it cancels that error.", "A carrier that is widely spread in r²SCAN isn't shown to be localised in the hybrid. In so small a cell its exchange with itself and the size correction then make its level too deep, so that isn't settled. In our tests such acceptors came out 0.15 to 0.35 eV deeper than measured.", "As the Fermi level rises through the gap, the defect's charge goes from 0 to −1. (0/−1) isn't settled, and came out 0.39 eV above the valence-band top and 0.10 eV below the conduction-band bottom. No positive state was found to be stable in the gap (though the crossing (+1/0) lies only 0.07 eV inside the valence band).", "At a charge of −1, it has 1 Cu at 2.41 Å and 2 Se at 2.41 Å, where Se had 1 Cu at 2.40 Å and 2 Se at 2.41 Å. At a charge of 0, with one unpaired electron and 38% of the atoms' spin on one As, it has 2 Se at 2.41 Å and 1 Cu at 2.43 Å, where Se had 1 Cu at 2.40 Å and 2 Se at 2.41 Å."]}, "run_times": {"this_property": ["Our DFT code, r²SCAN single point (12 atoms, 45 k-points): 13 s on 4 vCPUs (Intel Xeon).", "Our DFT code, HSE06 single point with band energies (12 atoms, 54 k-points, bands at 8 k-points): 5.4 min on 16 vCPUs (Intel Xeon).", "Our DFT code, HSE06 single point (12 atoms, 54 k-points): 2.1 min on 16 vCPUs (Intel Xeon).", "Our DFT code, r²SCAN single point with band energies (12 atoms, 72 k-points, bands at 4 k-points): 19 s on 4 vCPUs (Intel Xeon).", "Our DFT code, r²SCAN DFPT Γ-point phonons, permittivity and Born charges with their ground state (12 atoms, 160 k-points, further k-points of its own for the field's response): 6.1 min on 16 vCPUs (AMD EPYC).", "pydefect, finite-size charge corrections, 12 runs: 2 to 4 s each on 4 vCPUs, summing to 32 s.", "Our DFT code, HSE06 single point of the perfect supercell for the step to the valence-band top (48 atoms, 1 k-point): 61 s on 16 vCPUs (Intel Xeon).", "Our DFT code, HSE06 single point with band edges for the step to the valence-band top (12 atoms, 72 k-points): 49 s on 16 vCPUs (Intel Xeon).", "Its runs, timed or not, include those on the perfect crystal, and the semilocal search for the defect's structures."]}}